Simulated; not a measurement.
{"formula": "CaPt4Sn", "space_group": "F-43m", "property": "optical response and colour of a metal", "method": {"name": "r²SCAN", "program": "dft", "known_error": "In our tests on 21 metals, its reflectance near 633 nm missed the measured one by 4 percentage points in the median, but by 19 to 28 in copper, TiN and AuAl₂, and in an earlier test by 38 in VN."}, "notes": ["The spectrum is that of independent particles, without local fields or spin–orbit coupling. The free electrons' damping isn't calculated, but taken as 0.1 eV. The transitions between bands are smeared by 0.1 eV, and their lifetimes, which would smooth peaks and dips, are left out.", "A reflectance is a flat surface's at normal incidence, and the colour is that of its mirror reflection in daylight. They and ε are means over polarisations. The film is free-standing and has that mean ε, and the sunlight is AM1.5G. The sphere is far smaller than the wavelength, and a value for a range is a mean over photon energy.", "The lowest plasmon is taken as the first energy at which ε₁ rises through zero with an ε₂ under 2, or under 5 if that zero is sharp. The strongest peak of energy loss can lie far higher. Over 8 eV ε₁ often grazes zero, so the plasmon can be many eV wide, and another zero could have counted. Its energy hasn't been tested against measurement."], "values": {"unscreened_plasma_energy_of_free_electrons_eV": 3.61, "lowest_plasmon_eV": 12.34, "interband_onset_eV": null, "reflectance_percent": {"450 nm": 58, "550 nm": 63, "633 nm": 59, "650 nm": 58}, "permittivity_at_633_nm": {"ε1": 4.9, "ε2": 32}, "interband_ε2": {"0.5 eV": 72, "0.75 eV": 25, "1 eV": 37, "1.25 eV": 51, "1.5 eV": 26, "2 eV": 33, "3 eV": 14, "5 eV": 9.6}, "colour_CIELAB": {"L*": 83, "a*": -4, "b*": 4, "C*": 5}, "sunlight_absorbed_by_an_opaque_piece_percent": 39, "daylight_through_a_10_nm_film_percent": 14, "absorption_of_a_small_sphere_in_water_um2_per_um3": {"400 to 700 nm": 13, "700 to 1350 nm": 3.9}, "mean_interband_ε2_from_800_to_2500_nm": 38}, "structure": {"cell": {"a": 7.609}, "sites": [["Ca", "4a", 0, 0, 0], ["Pt", "16e", 0.6248, 0.6248, 0.6248], ["Sn", "4c", 0.25, 0.25, 0.25]], "relaxed_in": "r²SCAN", "starting_structure": "a calculated one from the Alexandria database"}, "ground_state": {"method": "r²SCAN", "program": "dft", "energy_above_hull_meV_per_atom": 114, "magnetic_order": "none"}, "notes_on_the_results": {"notes": ["The mean ε₁ first rises through zero at 0.76 eV, but with an ε₂ of 28 that is too damped to count as a plasmon. The lowest zero that is sharp, or has little loss, is the plasmon at 12.34 eV.", "Up to 8 eV, the mean ε₂ of the transitions between bands has local peaks of 115 at 0.4 eV, 52 at 1.2 eV and 34 at 2.0 eV. It is already over 1 at 0.3 eV, the lowest energy that is looked at, so no onset is given. A clear window, in which it stays under 1 just above the plasmon, is looked for only where the plasmon lies under 5 eV.", "The absorption of a small sphere of it in water has no strong, clear peak between 0.5 and 5 eV, but rises to 55 μm² per μm³ by 5 eV. The sphere's plasmon needs ε₁ near −3.5 and a small ε₂."]}, "run_times": {"this_property": ["r²SCAN single point with independent-particle optics (6 atoms, 8×8×8 k-mesh, 107 bands, k·p interpolation between the k-points): 32 s on 4 vCPUs (AMD EPYC)."]}}